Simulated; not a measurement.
{"formula": "Ca3MgFe2(CO3)6", "space_group": "P-1", "property": "band gap", "method": {"name": "HSE06, without phonons or spin–orbit coupling", "program": "dft", "known_error": "In our tests on 44 magnetic insulators of 3d metals, HSE06 missed the measured gap, mostly an edge of absorption, by 0.7 eV on average, and was usually too wide."}, "notes": ["Excitations within a partly filled d shell can absorb light far below this gap.", "The remaining notes are on the crystal's structure and ground state.", "r²SCAN+U can choose the wrong magnetic order, or give one to a crystal that really has none.", "With a U, an order of the d orbitals can distort a crystal far more than it really does."], "values": {"band_gap_eV": 4.0, "gap_type": null, "least_direct_gap_eV": null, "sizes_of_the_largest_moments_within_atomic_spheres_μB": {"Fe": 3.5}}, "structure": {"cell": {"a": 4.811, "b": 4.83, "c": 16.095, "alpha": 90.37, "beta": 90.38, "gamma": 119.43}, "sites": [["Ca", "1a", 0, 0, 0], ["Ca", "2i", 0.3283, 0.6633, 0.3364], ["Mg", "1b", 0, 0, 0.5], ["Fe", "2i", 0.3361, 0.6682, 0.832], ["C", "2i", 0.0057, 0.0015, 0.7542], ["C", "2i", 0.3341, 0.6657, 0.09], ["C", "2i", 0.3366, 0.6687, 0.575], ["O", "2i", 0.0298, 0.7467, 0.7545], ["O", "2i", 0.0571, 0.6423, 0.0884], ["O", "2i", 0.0923, 0.3882, 0.5762], ["O", "2i", 0.2592, 0.275, 0.7527], ["O", "2i", 0.2705, 0.0201, 0.2477], ["O", "2i", 0.2988, 0.9143, 0.5762], ["O", "2i", 0.3603, 0.412, 0.09], ["O", "2i", 0.3804, 0.2955, 0.4242], ["O", "2i", 0.4136, 0.0601, 0.9115]], "relaxed_in": "r²SCAN+U (U = 2.5 eV on Fe)", "starting_structure": "a calculated one from the Materials Project"}, "ground_state": {"method": "r²SCAN+U", "program": "dft", "energy_above_hull_meV_per_atom": 1, "band_gap_eV": 3.35, "magnetic_order": "antiferromagnetic"}, "notes_on_the_results": {"notes": ["Whether the gap is direct is left open, since the calculated cell, of 60 atoms, is nearly 6 copies of a smaller one, whose bands it folds together.", "The remaining notes are on the crystal's structure and ground state.", "The crystal's relaxation began in space group P-3 with 30 atoms in the primitive cell, and didn't keep that symmetry."]}, "run_times": {"this_property": ["HSE06 single point with band energies (60 atoms, 8 k-points, bands at 4 k-points, spin-polarised): 1.8 min on 32 vCPUs (AMD EPYC)."]}}